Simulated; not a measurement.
{"material": "amorphous SiO₂/largely crystalline HfO₂ with an oxide layer of 75% Lu and 25% Al", "family": "dipole layers between amorphous silica and largely crystalline hafnia", "design": {"dopant": "Al", "codopant": "Lu", "share": 75}, "added_cations_1e14_per_cm2": {"Al": 1.81, "Lu": 5.44}, "method": "Learned potentials made this structure. NEP89 quenched the two films, and PET-MAD relaxed them, and then, with every mass set to 25 u, melted the middle of the stack at 5000 K, held it at 3200 K for 4.5 ps, cooled it to 1400 K in 9 ps and then to 100 K, and relaxed it. r²SCAN at 500 eV (PAW, Γ point, dipole correction) then relaxed it for up to 12 steps, towards 0.12 eV/Å. Atoms tagged 0 stayed where the potentials put them, and those tagged 2 moved as one body. The undoped stacks' and crystalline oxides' values were calculated beforehand in the DFT code, with the same PAW files. A threshold shift is the vacuum step of a blank, which is the same stack with a layer of HfO₂, less this stack's.", "check_against_measurements": "This method missed its check: for six elements, differences between mean shifts were 0.32 V off, where 0.25 was allowed and predicting no change gives 0.44. That supports a large change's direction, and not its size. The other quantities are unchecked. Measured with Al alone, in other stacks: +40 mV for each 10¹⁴/cm² (Suarez-Segovia et al., IEEE Electron Device Letters), and +0.12 V for 0.56 nm of its oxide (Zheng et al., IEEE Transactions on Electron Devices, 2022). No measured shift was compared for Lu.", "limits": "There is no silicon channel, gate metal or fixed charge, and the layer was put at the interface by hand. The potentials have no explicit long-range electrostatics. PET-MAD's energies favour large dipoles more than r²SCAN's do, so it probably exaggerates differences between layers. The slab's free faces can set its gap. The melt's height is fixed by an assumed volume for each oxide, which the added thickness mostly repeats.", "note": "This is one small glass. Its step scatters from glass to glass by 0.6 to 1.2 V, depending on the layer, so only the mean of many is a prediction. A state's shares are as the DFT code divides it among the atoms, and another division would give other shares.", "zero_of_the_shifts": "The blank only adds HfO₂ to HfO₂, which should shift nothing, yet its vacuum step lies 0.26 ± 0.05 V from that of the stack with no layer, for an unknown cause. So the zero of these shifts is unsure by about that much, and those from the blank were mostly more negative than the measured ones. This layer's mean shift is negative from the blank and positive from the stack with no layer, so the calculation doesn't show which way it moves a threshold.", "threshold_shift_of_all_cells_V": {"mean": -0.116, "standard_error": 0.075, "cells": 128, "mean_from_the_stack_with_no_layer": 0.149}, "r2SCAN": {"vacuum_step_hafnia_less_silica_eV": -0.232, "slab_gap_eV": 4.101, "highest_filled_state_shares": {"O": 0.9, "Si": 0.0, "Hf": 0.01, "Lu": 0.07, "Al": 0.02}, "lowest_empty_state_shares": {"O": 0.65, "Si": 0.32, "Hf": 0.01, "Lu": 0.02, "Al": 0.0}, "threshold_shift_V": -0.998, "largest_force_left_eV_per_angstrom": 0.379, "dopants": {"Al": {"effective_coordination_number": 4.92, "oxygen_bond_angstrom": 1.851, "share_of_its_oxygens_on_Si": 0.0, "share_of_its_oxygens_on_Hf": 0.9}, "Lu": {"effective_coordination_number": 5.14, "oxygen_bond_angstrom": 2.219, "share_of_its_oxygens_on_Si": 0.3, "share_of_its_oxygens_on_Hf": 0.65}}, "Si_O_Si_bridges": 44, "oxygens_on_one_Si": 7, "O_O_bonds": 0}, "structure_from_the_learned_potentials": {"cell_angstrom": [10.5, 10.5, 29.0], "elements": "O Si O O Si Si O O O O O Si O Si O Si O O Si O O O O Si Si O Si O Si O Si O O O Si Si O O Si O O O Si O Si O Si Si Si O O O Si Si O O O Si O O O O O O O Si O O O O O O O O O Hf Hf O O O O O O O O Hf O O O O O O O Hf O O O O O O Hf Hf O O O O Hf O Hf Hf O O O Hf Hf O O O O Hf O O O Hf O Hf O O O Hf Hf Hf O Hf O Hf O Hf Hf Hf Hf O O Hf O Lu Lu O O O Al Lu O Lu Al Lu O O O O Lu O O O", "tags": "10000011001001100010110110111100101010111001000100110000111000100000101021221112222212211222121221111221111112211112122111212222222222111122111111111111111111111111", "positions_angstrom": [[8.489, 9.49, 9.793], [5.124, 1.172, 6.284], [5.323, 3.706, 8.622], [8.865, 1.651, 5.987], [7.66, 2.62, 6.506], [10.136, 1.412, 6.957], [7.637, 0.483, 11.89], [3.638, 0.446, 10.357], [8.237, 4.099, 6.254], [4.528, 6.225, 8.628], [7.895, 6.391, 10.326], [8.641, 9.618, 8.114], [7.549, 8.554, 5.263], [3.529, 0.908, 11.89], [6.576, 2.704, 12.878], [0.167, 6.698, 8.648], [8.772, 8.165, 7.412], [3.753, 8.69, 9.089], [2.803, 9.926, 9.458], [9.89, 0.076, 7.836], [9.253, 1.634, 10.092], [4.152, 3.567, 15.067], [0.75, 8.021, 7.852], [9.042, 5.76, 14.002], [1.108, 9.637, 11.967], [2.434, 0.303, 8.148], [7.446, 7.896, 10.656], [7.616, 5.104, 14.167], [2.348, 3.637, 11.155], [3.249, 4.358, 9.997], [5.025, 7.752, 8.673], [9.002, 6.321, 5.444], [6.126, 1.831, 10.353], [10.246, 2.674, 7.986], [8.88, 0.32, 10.894], [6.013, 2.256, 8.819], [10.11, 10.428, 11.845], [3.163, 4.462, 7.225], [10.186, 2.896, 9.63], [9.455, 5.823, 12.422], [7.716, 8.352, 12.103], [3.552, 1.296, 5.904], [1.809, 5.321, 6.923], [5.01, 0.624, 12.504], [9.44, 5.14, 6.472], [1.423, 5.681, 8.476], [2.34, 0.419, 6.538], [9.309, 5.725, 10.85], [8.935, 7.883, 5.804], [7.305, 10.165, 7.39], [1.554, 9.404, 10.393], [0.958, 2.441, 15.529], [4.047, 4.688, 8.617], [1.264, 8.144, 6.303], [5.156, 1.198, 7.922], [0.493, 4.634, 6.202], [6.133, 8.15, 9.794], [6.314, 1.479, 11.943], [1.144, 2.844, 10.317], [9.471, 5.82, 7.95], [0.996, 1.225, 6.132], [10.416, 8.448, 5.399], [9.173, 7.236, 14.727], [2.024, 6.709, 6.056], [6.22, 2.295, 5.794], [6.49, 9.203, 6.341], [7.465, 2.416, 8.11], [5.609, 8.139, 7.197], [10.22, 4.797, 14.675], [2.268, 9.375, 6.016], [9.467, 4.25, 10.19], [5.518, 10.246, 5.607], [4.413, 5.024, 23.687], [0.274, 6.834, 18.133], [6.898, 10.273, 21.92], [8.372, 3.273, 23.307], [9.39, 6.754, 19.634], [4.958, 1.536, 19.871], [0.296, 8.498, 20.122], [1.648, 3.27, 21.921], [4.415, 8.522, 23.684], [6.895, 3.274, 21.924], [9.62, 3.282, 21.719], [4.416, 1.523, 23.684], [5.716, 6.859, 18.17], [5.783, 5.024, 22.214], [4.373, 10.275, 21.727], [3.252, 2.485, 11.908], [5.655, 8.514, 20.086], [1.648, 6.77, 21.923], [1.973, 1.518, 23.734], [9.668, 1.525, 23.673], [8.461, 2.11, 15.255], [0.534, 5.02, 22.206], [3.924, 7.908, 15.398], [7.227, 8.524, 23.735], [1.972, 5.018, 23.736], [8.47, 1.606, 18.902], [5.488, 9.592, 17.827], [5.969, 1.526, 16.14], [4.166, 2.387, 16.575], [0.537, 8.519, 22.204], [4.369, 6.775, 21.729], [5.604, 5.043, 20.066], [8.322, 4.883, 19.584], [0.199, 1.503, 20.132], [7.756, 0.43, 16.183], [3.057, 5.116, 19.732], [9.693, 3.443, 16.031], [0.538, 1.519, 22.203], [7.228, 1.522, 23.734], [5.435, 3.686, 17.861], [6.977, 9.693, 14.942], [9.335, 10.334, 19.513], [4.317, 3.469, 19.555], [1.973, 8.521, 23.735], [7.918, 4.263, 16.728], [6.897, 6.773, 21.925], [1.65, 10.27, 21.918], [1.641, 5.068, 18.268], [8.266, 8.535, 19.866], [1.856, 4.502, 12.399], [9.666, 5.025, 23.68], [9.6, 3.134, 19.595], [9.668, 8.521, 23.675], [8.374, 6.771, 23.308], [4.368, 3.278, 21.729], [9.62, 6.774, 21.719], [7.226, 5.023, 23.737], [3.118, 3.269, 23.313], [8.374, 10.271, 23.305], [5.785, 1.522, 22.213], [9.624, 10.274, 21.719], [3.12, 10.269, 23.31], [3.128, 8.495, 20.002], [6.899, 5.169, 18.192], [2.739, 10.339, 18.269], [4.279, 6.822, 19.604], [3.12, 6.769, 23.313], [5.786, 8.523, 22.212], [4.358, 10.12, 19.467], [8.134, 6.956, 17.931], [1.395, 8.498, 16.426], [1.647, 8.631, 18.62], [0.048, 3.698, 17.864], [2.02, 4.087, 14.486], [1.276, 0.297, 16.265], [3.346, 0.71, 15.8], [10.349, 6.836, 10.205], [0.124, 10.0, 18.018], [6.865, 8.393, 18.568], [6.611, 3.41, 14.809], [8.089, 9.59, 17.677], [9.062, 9.07, 13.607], [2.62, 7.181, 16.199], [9.621, 8.166, 16.673], [1.998, 5.493, 16.134], [2.883, 3.198, 18.047], [2.861, 6.953, 18.015], [0.617, 8.548, 12.993], [4.886, 9.654, 15.733], [9.664, 10.086, 15.451], [0.376, 5.019, 20.036], [2.296, 0.095, 12.596]]}, "structure_after_r2SCAN": {"cell_angstrom": [10.5, 10.5, 29.0], "elements": "O Si O O Si Si O O O O O Si O Si O Si O O Si O O O O Si Si O Si O Si O Si O O O Si Si O O Si O O O Si O Si O Si Si Si O O O Si Si O O O Si O O O O O O O Si O O O O O O O O O Hf Hf O O O O O O O O Hf O O O O O O O Hf O O O O O O Hf Hf O O O O Hf O Hf Hf O O O Hf Hf O O O O Hf O O O Hf O Hf O O O Hf Hf Hf O Hf O Hf O Hf Hf Hf Hf O O Hf O Lu Lu O O O Al Lu O Lu Al Lu O O O O Lu O O O", "tags": "10000011001001100010110110111100101010111001000100110000111000100000101021221112222212211222121221111221111112211112122111212222222222111122111111111111111111111111", "positions_angstrom": [[8.545, 9.53, 9.746], [5.124, 1.172, 6.284], [5.323, 3.706, 8.622], [8.865, 1.651, 5.987], [7.66, 2.62, 6.506], [10.136, 1.412, 6.957], [7.634, 0.355, 11.814], [3.614, 0.495, 10.371], [8.237, 4.099, 6.254], [4.528, 6.225, 8.628], [7.817, 6.133, 10.376], [8.641, 9.618, 8.114], [7.549, 8.554, 5.263], [3.55, 0.903, 11.926], [6.774, 2.609, 12.881], [0.167, 6.698, 8.648], [8.772, 8.165, 7.412], [3.753, 8.69, 9.089], [2.823, 9.946, 9.459], [9.89, 0.076, 7.836], [9.297, 1.612, 10.134], [4.526, 3.299, 14.867], [0.75, 8.021, 7.852], [9.24, 5.593, 13.962], [1.14, 9.576, 11.925], [2.434, 0.303, 8.148], [7.28, 7.564, 10.788], [7.773, 5.034, 14.138], [2.355, 3.608, 11.108], [3.271, 4.302, 9.97], [5.025, 7.752, 8.673], [9.002, 6.321, 5.444], [6.137, 1.846, 10.352], [10.246, 2.674, 7.986], [8.907, 0.249, 10.85], [6.013, 2.256, 8.819], [10.122, 10.315, 11.82], [3.163, 4.462, 7.225], [10.23, 2.832, 9.627], [9.568, 5.709, 12.368], [7.633, 8.165, 12.141], [3.552, 1.296, 5.904], [1.809, 5.321, 6.923], [5.051, 0.627, 12.469], [9.44, 5.14, 6.472], [1.423, 5.681, 8.476], [2.34, 0.419, 6.538], [9.336, 5.638, 10.825], [8.935, 7.883, 5.804], [7.305, 10.165, 7.39], [1.58, 9.398, 10.357], [1.423, 2.223, 15.125], [4.047, 4.688, 8.617], [1.264, 8.144, 6.303], [5.156, 1.198, 7.922], [0.493, 4.634, 6.202], [6.126, 8.038, 9.823], [6.391, 1.435, 11.928], [1.202, 2.755, 10.284], [9.471, 5.82, 7.95], [0.996, 1.225, 6.132], [10.416, 8.448, 5.399], [9.43, 7.088, 14.601], [2.024, 6.709, 6.056], [6.22, 2.295, 5.794], [6.49, 9.203, 6.341], [7.465, 2.416, 8.11], [5.609, 8.139, 7.197], [10.437, 4.603, 14.534], [2.268, 9.375, 6.016], [9.556, 4.208, 10.128], [5.518, 10.246, 5.607], [5.155, 4.894, 23.317], [1.013, 6.713, 17.836], [7.64, 10.143, 21.55], [9.115, 3.144, 22.937], [10.109, 6.548, 19.296], [5.778, 1.436, 19.536], [1.109, 8.516, 19.689], [2.39, 3.14, 21.551], [5.157, 8.392, 23.314], [7.637, 3.144, 21.554], [10.362, 3.152, 21.349], [5.158, 1.393, 23.314], [6.417, 6.782, 17.827], [6.525, 4.894, 21.844], [5.115, 10.145, 21.357], [3.212, 2.486, 12.003], [6.427, 8.363, 19.74], [2.39, 6.64, 21.553], [2.715, 1.388, 23.364], [10.41, 1.396, 23.303], [8.787, 1.855, 15.141], [1.276, 4.891, 21.836], [4.611, 7.664, 15.042], [7.969, 8.395, 23.365], [2.714, 4.888, 23.366], [9.28, 1.445, 18.188], [6.56, 9.567, 17.56], [6.307, 1.308, 16.102], [4.464, 2.026, 16.307], [1.279, 8.389, 21.834], [5.111, 6.646, 21.359], [6.307, 4.908, 19.702], [9.01, 4.714, 19.264], [0.859, 1.365, 19.756], [8.172, 0.301, 16.286], [3.759, 5.014, 19.365], [10.16, 3.131, 15.81], [1.28, 1.39, 21.833], [7.97, 1.392, 23.364], [5.97, 3.664, 17.451], [7.426, 9.59, 14.888], [10.228, 10.122, 19.107], [4.997, 3.341, 19.184], [2.715, 8.392, 23.365], [8.49, 4.046, 16.519], [7.639, 6.643, 21.555], [2.392, 10.141, 21.548], [2.306, 4.935, 17.94], [9.054, 8.326, 19.621], [1.899, 4.58, 12.264], [10.408, 4.896, 23.31], [10.272, 2.985, 19.197], [10.41, 8.392, 23.305], [9.116, 6.642, 22.938], [5.11, 3.149, 21.359], [10.362, 6.644, 21.349], [7.968, 4.893, 23.367], [3.86, 3.139, 22.943], [9.116, 10.142, 22.935], [6.527, 1.393, 21.843], [10.366, 10.144, 21.349], [3.862, 10.14, 22.94], [3.902, 8.418, 19.593], [7.525, 5.049, 17.912], [3.869, 10.142, 17.726], [4.969, 6.702, 19.238], [3.862, 6.639, 22.943], [6.528, 8.394, 21.842], [5.262, 10.005, 19.143], [8.842, 6.766, 17.642], [2.059, 8.292, 15.981], [2.473, 8.598, 18.161], [0.703, 3.591, 17.506], [2.486, 3.884, 14.207], [1.676, 0.004, 15.448], [3.776, 0.47, 15.232], [10.258, 6.849, 10.177], [1.069, 10.015, 17.573], [7.699, 8.211, 18.307], [6.936, 3.27, 14.86], [9.023, 9.344, 17.478], [9.091, 8.963, 13.554], [3.274, 6.967, 15.816], [10.327, 7.936, 16.344], [2.57, 5.324, 15.792], [3.436, 2.983, 17.836], [3.575, 6.824, 17.617], [0.766, 8.443, 12.931], [5.375, 9.472, 15.602], [10.097, 9.896, 15.201], [1.073, 4.844, 19.676], [2.297, 0.076, 12.607]]}, "run_times": ["melt and quench of 2 cells with the learned potential PET-MAD, 64 runs (164 atoms): 2,341 to 5,345 s each on 4 vCPUs (AMD EPYC, Intel Xeon).", "r²SCAN relaxation, 128 runs (164 atoms): 129 to 1,800 s each on 16 vCPUs (AMD EPYC, Intel Xeon).", "HSE06 single point, 4 runs (164 atoms): 453 to 1,175 s each on 16 vCPUs (AMD EPYC, Intel Xeon)."]}